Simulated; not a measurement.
{"formula": "BaTe3", "space_group": "P-42_1m", "property": "point defect", "of": {"defect": "As on Te's site", "site": ["Te", "2c", 0, 0.5, 0.1175]}, "method": {"name": "HSE06 supercell at one k-point, with the atoms held where r²SCAN+rVV10 left them after a search in PBEsol, and corrected for its size", "program": "VASP 6.6.1, with our DFT code for the band gap and the permittivities, and pydefect 0.10.1 for the correction", "known_error": "Only two deep acceptors' levels were checked, which were 0.06 and 0.13 eV deeper than measured."}, "notes": ["Charges from +1 to −1 were calculated, in a supercell of 48 atoms whose images lie 11.3 Å apart. There, at one mean-value k-point, away from Γ, VASP relaxed eleven defect structures with PBEsol, and then, with r²SCAN+rVV10, the best at each charge that the defect held. A relaxation stops, often at its first step in the second functional, once it is predicted to gain under 4 meV more in the first or 8 meV in the second, and that gain is counted. One that runs out of steps may have up to 50 meV left. The size correction (after Kumagai and Oba) uses a static permittivity of 20 to 25 by axis. Of two sites it is on the one that is lowest at a charge of −1, by 0.43 eV in PBEsol. Its other charges were started only there, and on another site its levels may differ.", "Only the nearest neighbours are listed, so longer bonds may be left out.", "The remaining notes are on the crystal's structure and ground state.", "Without spin–orbit coupling, a narrow gap in r²SCAN+rVV10 of a compound of Sb, Te, Hg or Tl can be too wide as well as too narrow."], "caution": "Some of these results are doubtful; see the notes after them.", "values": {"host_band_gap_eV": 1.5, "stable_charges": null, "transition_levels": [{"charges": "+1/-1", "above_valence_band_eV": null, "below_conduction_band_eV": null}]}, "structure": {"cell": {"a": 7.967, "c": 4.415}, "sites": [["Ba", "2a", 0, 0, 0], ["Te", "2c", 0, 0.5, 0.1175], ["Te", "4e", 0.2001, 0.7001, 0.4961]], "relaxed_in": "r²SCAN+rVV10", "starting_structure": "a calculated one from the Materials Project"}, "ground_state": {"method": "r²SCAN+rVV10", "program": "our DFT code", "energy_above_hull_meV_per_atom": 0, "magnetic_order": "none"}, "notes_on_the_results": {"notes": ["VASP then ran HSE06 on two of the defect's structures and on the perfect cell, with the atoms held. Those are the states that were stable in r²SCAN or might become so, and the hybrid hasn't tested any other charge. The valence-band top is the perfect cell's highest level, moved by r²SCAN's step from its k-point to the true top, and the gap of 1.5 eV is HSE06's by our DFT code. These values leave out spin–orbit coupling, which narrows the ground state's gap by 0.10 eV.", "As the Fermi level rises through the gap, the defect's charge seems to go from +1 to −1. (+1/−1) isn't settled: at a charge of 0, the search for a trapped hole found only one that has at most a quarter of its orbital on any one atom, and whose depth this method can't give. Such a carrier can still be a small polaron that one atom shares with its neighbours. By r²SCAN or r²SCAN+rVV10, with the self-interaction taken out, most that we examined had over two thirds of their orbital on seven atoms. Whatever that state's energy, the charges +1 and −1 cross 0.57 eV above the valence-band top and 0.92 eV below the conduction-band bottom, so the acceptor level is at least that deep. The charge of +1 may not be stable at all, since the state at a charge of 0 may lie lower.", "Counting from the valence-band top, the study from r²SCAN+rVV10's energies, in the same gap, has (+1/−1) unsettled at 0.58 eV.", "At a charge of −1, it has 3 Te at 2.63 to 2.95 Å, where Te had 2 Te at 2.81 Å, and lies 0.5 Å off the site. At a charge of +1, it has 3 Te at 2.60 to 2.69 Å, where Te had 2 Te at 2.81 Å, and lies 1.0 Å off the site."]}, "run_times": {"this_property": ["Our DFT code, r²SCAN single point, 2 runs (8 atoms): 7 s (45 k-points) and 15 s (160 k-points) on 4 vCPUs (AMD EPYC).", "Our DFT code, r²SCAN single point with band energies, 5 runs (8 atoms): from 9 s (45 k-points, bands at 13 k-points) to 17 s (45 k-points, bands at 41 k-points) on 4 vCPUs, summing to 69 s.", "Our DFT code, HSE06 single point with band energies (8 atoms, 54 k-points, bands at 6 k-points): 2.2 min on 16 vCPUs (AMD EPYC).", "Our DFT code, r²SCAN DFPT Γ-point phonons, permittivity and Born charges with their ground state (8 atoms, 80 k-points, further k-points of its own for the field's response): 3.0 min on 4 vCPUs (Intel Xeon 6975P-C).", "pydefect, finite-size charge corrections, 26 runs: 3 to 5 s each on 4 vCPUs (AMD EPYC), summing to 94 s.", "Its runs, timed or not, include those on the perfect crystal, and the semilocal search for the defect's structures."]}}